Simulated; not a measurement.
{"formula": "La2CuTi3O10", "space_group": "I-4m2", "property": "relaxed structure and formation energy", "method": {"name": "r²SCAN+U (U = 3 eV on Cu and 1.4 eV on Ti)", "program": "dft", "known_error": "On oxides, oxysalts and halides of mono- and divalent Cu in our tests, each left out of the fit of its elements' energies, it missed measured formation enthalpies by 0.02 eV per atom on average. Its competing phases and elements may have used any of our builds. Put on one zero, their energies agreed within 0.13 meV per atom in nine of ten, but about one magnetic run in fifty ended in another state."}, "notes": ["The hull is built from a list of measured and predicted phases of these elements, in the same method. Most of those were relaxed by a learned potential and then loosely by DFT, which in a few left the potential's cell as it was.", "The energies of the metals with a U, and of O₂, F₂ and Cl₂, each have a shift that is fitted to measured formation enthalpies.", "A label such as Ti1 counts that element's sites, in the structure's order.", "The formation energy is relative to double hcp La, Cu's fitted energy, Ti's fitted energy and O₂'s fitted energy.", "Our list of phases has no other structure of this formula, so none was compared.", "Its gap is called direct or indirect in the zone of the magnetic cell, which is twice as large as the crystal's primitive cell and folds its bands.", "In our tests on ten oxides and oxychlorides of divalent Cu, the gap in r²SCAN with a U missed measured ones by 0.4 eV on average, and was from 1.0 too narrow to 0.4 too wide.", "r²SCAN+U can choose the wrong magnetic order, or give one to a crystal that really has none."], "caution": "Some of these results are doubtful; see the notes after them.", "structure": {"cell": {"a": 3.836, "c": 26.202}, "sites": [["La", "4e", 0, 0, 0.4175], ["Cu", "2c", 0, 0.5, 0.25], ["Ti", "2a", 0, 0, 0], ["Ti", "4e", 0, 0, 0.1613], ["O", "4e", 0, 0, 0.0739], ["O", "4e", 0, 0, 0.2296], ["O", "4f", 0, 0.5, 0.0008], ["O", "4f", 0, 0.5, 0.147], ["O", "4f", 0, 0.5, 0.6434]], "relaxed_in": "r²SCAN+U (U = 3 eV on Cu and 1.4 eV on Ti)", "before_relaxation": {"source": "a calculated one from the Materials Project", "space_group": "I-4m2", "cell": {"a": 3.845, "c": 26.66}, "sites": [["La", "4e", 0, 0, 0.4175], ["Cu", "2c", 0, 0.5, 0.25], ["Ti", "2a", 0, 0, 0], ["Ti", "4e", 0, 0, 0.1604], ["O", "4e", 0, 0, 0.0733], ["O", "4e", 0, 0, 0.2283], ["O", "4f", 0, 0.5, 0.0002], ["O", "4f", 0, 0.5, 0.1451], ["O", "4f", 0, 0.5, 0.6433]]}}, "values": {"formation_energy_eV_per_atom": -3.184, "energy_above_hull_meV_per_atom": 56, "band_gap_eV": 2.0, "gap_is_direct": false, "least_direct_gap_eV": 2.08, "density_g_per_cm3": 5.56, "volume_Å3_per_atom": 12.05, "magnetic_order": "antiferromagnetic", "kind_of_order_is_decided_in_this_method": true, "net_moment_μB_per_formula_unit": 0.0, "dimensions_of_bonding": 3, "is_polar": false, "nearest_neighbours_Å": {"Ti–O": 1.79, "Cu–O": 1.99, "La–O": 2.5}, "neighbours": {"La": "12 O at 2.50 to 2.90 Å [LaO₁₂ cuboctahedron]", "Cu": "6 O (4 at 1.99 and 2 at 2.70 Å)", "Ti1": "6 O (4 at 1.92 and 2 at 1.94 Å) [TiO₆ octahedron]", "Ti2": "6 O (5 at 1.79 to 1.97 and 1 at 2.29 Å) [TiO₆ octahedron, uneven bonds, angles 76 to 104°]", "O1": "2 Ti at 1.94 and 2.29 Å (180° apart) and 4 La at 2.72 Å", "O2": "1 Ti at 1.79 Å and 2 Cu at 1.99 Å", "O3": "2 Ti at 1.92 Å (179° apart) and 4 La (2 at 2.87 and 2 at 2.90 Å)", "O4": "2 Ti at 1.95 Å (158° apart), 2 La at 2.56 Å and 1 Cu at 2.70 Å", "O5": "2 Ti at 1.97 Å (153° apart) and 2 La at 2.50 Å"}, "shortest_distances_of_other_pairs_Å": {"Cu–Ti": 3.01, "La–Ti": 3.41, "La–La": 3.84, "Cu–Cu": 3.84, "Ti–Ti": 3.84}, "lowest_mixture_of_other_formulas": [{"formula": "La2Ti4O11", "space_group": "C2/c", "share_of_atoms": 0.531, "formation_energy_eV_per_atom": -3.538, "structure_is_by_analogy": true}, {"formula": "La2Ti2O7", "space_group": "P2_1", "share_of_atoms": 0.344, "formation_energy_eV_per_atom": -3.661, "structure_is_from": "the Materials Project"}, {"formula": "CuO", "space_group": "C2/c", "share_of_atoms": 0.125, "formation_energy_eV_per_atom": -0.813, "structure_is_from": "the Materials Project"}], "energy_above_that_mixture_meV_per_atom": 56}, "notes_on_the_results": {"notes": ["DFT reaches this structure both by itself and after a learned potential has taken the relaxation's first steps. No distortion of lower symmetry was looked for, except any that an order of spins or orbitals brings, so the crystal may be unstable against one.", "Through its 12 O, La shares faces with 5 La and 8 Ti, and corners with 8 La and 2 Cu. Through its 6 O, Cu shares edges with 4 Ti, and corners with 4 La and 4 Cu (Cu–O–Cu 149°). Through its 6 O, Ti1 shares faces with 8 La, and corners with 6 Ti (Ti–O–Ti 179 to 180°). Through its 6 O, Ti2 shares faces with 4 La, edges with 2 Cu, and corners with 5 Ti (Ti–O–Ti 153 to 180°).", "Occupations of the d shells' natural orbitals, out of 1 for each spin, with U = 3 eV on Cu and 1.4 eV on Ti: Cu, majority 0.99 × 5 and minority 1.00 × 2, 0.99 × 2, 0.32; Ti1, 0.30, 0.29, 0.17 × 3 in both spins; Ti2, 0.29, 0.28, 0.21, 0.17, 0.15 in both spins.", "The electrons with a U may settle in several states, and this is the lowest that a search found in this cell."]}, "run_times": {"relaxation_and_ground_state": ["The learned potential PET-MAD, first guess at the structure, which DFT may not use (16 atoms): 12 s on 4 vCPUs (AMD EPYC).", "r²SCAN+U single point, 14 runs: from 10 s (16 atoms, 49 k-points, light settings) to 54 s (32 atoms, 32 k-points, spin-polarised, light settings) on 4 vCPUs (AMD EPYC), summing to 6.4 min.", "r²SCAN+U single point, 2 runs (32 atoms, spin-polarised): 22 s (36 k-points, light settings) and 59 s (100 k-points) on 16 vCPUs (AMD EPYC).", "r²SCAN+U search for the lowest filling of the orbitals, 3 runs (spin-polarised, light settings): from 18 s to 61 s (both of those: 16 atoms, 25 k-points) on 4 vCPUs (AMD EPYC), summing to 2.0 min.", "r²SCAN+U relaxation, 2 runs (16 atoms, spin-polarised): 30 s (25 k-points, 6 steps) and 47 s (49 k-points, 7 steps) on 4 vCPUs (AMD EPYC).", "r²SCAN+U relaxation (32 atoms, 36 k-points, spin-polarised, 6 steps): 46 s on 16 vCPUs (AMD EPYC).", "r²SCAN+U single point with band energies, 3 runs (32 atoms, 100 k-points, spin-polarised): from 58 s (bands at 16 k-points) to 67 s (bands at 45 k-points) on 16 vCPUs (AMD EPYC), summing to 3.1 min.", "Together these used 2.1 vCPU-hours."]}}